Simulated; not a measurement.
{"formula": "SrYIn2", "space_group": "P4/mmm", "property": "relaxed structure and formation energy", "method": {"name": "r²SCAN", "program": "dft", "known_error": "On alloys and other crystals with few anions or none in our tests, it missed measured formation enthalpies by 0.05 eV per atom and volumes by 1.5% on average. Its competing phases and elements may have used any of our builds. Put on one zero, their energies agreed within 0.13 meV per atom in nine of ten, but about one magnetic run in fifty ended in another state."}, "notes": ["The hull is built from a list of measured and predicted phases of these elements, in the same method. Most of those were relaxed by a learned potential and then loosely by DFT, which in a few left the potential's cell as it was.", "In our tests the cohesive energies of 22 transition metals missed by 0.4 eV per atom on average, and a compound carries its elements' errors in proportion.", "The states at the Fermi level are averaged over about 0.1 eV.", "The formation energy is relative to fcc Sr (ferromagnetic in r²SCAN, unlike the real metal; the moments lower that metal by about 8 meV per Sr atom), hcp Y (ferromagnetic in r²SCAN, unlike the real metal; the moments lower that metal by about 40 meV per Y atom) and tetragonal In."], "values": {"formation_energy_eV_per_atom": -0.519, "energy_above_hull_meV_per_atom": 73, "cohesive_energy_eV_per_atom": 3.2, "band_gap_eV": 0.0, "states_at_fermi_level_per_eV_per_atom": 0.57, "unenhanced_sommerfeld_coefficient_mJ_per_K2_per_mol_of_atoms": 1.34, "density_g_per_cm3": 5.73, "volume_Å3_per_atom": 29.44, "magnetic_order": "none", "dimensions_of_bonding": 3, "is_polar": false, "nearest_neighbours_Å": {"Sr–In": 3.37, "Y–In": 3.37}, "neighbours": {"Sr": "8 In at 3.37 Å, 2 Sr at 3.80 Å and 4 Y at 3.94 Å", "Y": "8 In at 3.37 Å, 2 Y at 3.80 Å and 4 Sr at 3.94 Å", "In": "4 Sr at 3.37 Å and 4 Y at 3.37 Å"}, "shortest_distances_of_other_pairs_Å": {"In–In": 3.8}, "lowest_mixture_of_other_formulas": [{"formula": "SrIn", "space_group": "Fdd2", "share_of_atoms": 0.5, "formation_energy_eV_per_atom": -0.564, "structure_is_from": "the Materials Project"}, {"formula": "YIn", "space_group": "Cmcm", "share_of_atoms": 0.5, "formation_energy_eV_per_atom": -0.621, "structure_is_by_analogy": true}], "energy_above_that_mixture_meV_per_atom": 73}, "structure": {"cell": {"a": 5.565, "c": 3.803}, "sites": [["Sr", "1a", 0, 0, 0], ["Y", "1c", 0.5, 0.5, 0], ["In", "2e", 0, 0.5, 0.5]], "relaxed_in": "r²SCAN", "before_relaxation": {"source": "a calculated one from the Alexandria database", "space_group": "Cmmm", "cell": {"a": 7.325, "b": 8.961, "c": 3.591}, "sites": [["Sr", "2a", 0, 0, 0], ["Y", "2b", 0.5, 0, 0], ["In", "4f", 0.25, 0.25, 0.5]]}}, "notes_on_the_results": {"notes": ["DFT reaches this structure both by itself and after a learned potential has taken the relaxation's first steps. No distortion of lower symmetry was looked for, except any that an order of spins or orbitals brings, so the crystal may be unstable against one.", "The crystal's relaxation began in space group Cmmm with 4 atoms in the primitive cell, and ended within 0.03 Å of the higher symmetry of space group P4/mmm.", "Another structure of this formula, one from Alexandria in space group P4/mmm too but with its atoms arranged differently, lies 55 meV per atom below the crystal. That structure has a formation energy of −0.574 eV per atom and 29.7 Å³ per atom, and is listed with 4 atoms in its primitive cell. On its own mesh of k-points, that structure's gap is zero in r²SCAN.", "The YIn in the mixture lies 17 meV per atom below a measured form, which is in space group Pm-3m (COD 1539397).", "No lower state came from starting with parallel or opposed spins."]}, "run_times": {"relaxation_and_ground_state": ["The learned potential PET-MAD, first guess at the structure, which DFT may not use (4 atoms): 7 s on 4 vCPUs (AMD EPYC).", "r²SCAN single point, 10 runs: from 6 s (4 atoms, 300 k-points, light settings) to 16 s (4 atoms, 300 k-points, spin-polarised, light settings) on 4 vCPUs (Intel Xeon), summing to 1.8 min.", "r²SCAN single point (8 atoms, 160 k-points, spin-polarised, light settings): 31 s on 16 vCPUs (Intel Xeon).", "r²SCAN relaxation, 5 runs (4 atoms): from 9 s (120 k-points, 5 steps) to 20 s (336 k-points, 6 steps) on 4 vCPUs (Intel Xeon), summing to 73 s.", "r²SCAN relaxation (4 atoms, 1,728 k-points, 4 steps): 17 s on 16 vCPUs (Intel Xeon).", "r²SCAN single point with band energies (4 atoms, 350 k-points, bands at 283 k-points): 12 s on 4 vCPUs (Intel Xeon).", "Together these used 26 vCPU-minutes."]}}